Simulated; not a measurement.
{"formula": "SrSiO3", "space_group": "P-1", "property": "point defect", "of": {"defect": "Li on Sr's site", "site": ["Sr", "2i", 0.4127, 0.7704, 0.349]}, "method": {"name": "DD-RSH-CAM supercell at one k-point, with the atoms held where r²SCAN left them after a search in PBEsol, and corrected for its size", "program": "VASP 6.6.1, with our DFT code for the band gap and the permittivities, and pydefect 0.10.1 for the correction", "known_error": "Four deep acceptors' levels were 0.4 to 1.2 eV deeper than measured."}, "notes": ["Only the nearest neighbours are listed, so longer bonds may be left out.", "In our tests on nine oxides of Zn, Cd or main-group metals, DD-RSH-CAM's gap was always wider than the measured one, by 0.7 eV on average. So this gap may be too wide, and levels may lie nearer one edge or both than is given.", "The remaining notes are on the crystal's structure and ground state.", "A real form can lie above another if it is made at high pressure or temperature. DFT can also misrank two forms, as r²SCAN puts rutile above anatase, and hcp Co above bcc.", "The gap in r²SCAN is typically 20 to 30% too narrow, by our tests."], "caution": "Some of these results are doubtful; see the notes after them.", "values": {"host_band_gap_eV": 8.56, "stable_charges": [0, -1], "further_charges_may_be_stable": true, "transition_levels": [{"charges": "0/-1", "above_valence_band_eV": 2.41, "below_conduction_band_eV": 6.15}]}, "structure": {"cell": {"a": 6.944, "b": 6.957, "c": 9.705, "alpha": 69.54, "beta": 83.24, "gamma": 75.49}, "sites": [["Sr", "2i", 0.0789, 0.4124, 0.3373], ["Sr", "2i", 0.2402, 0.251, 0.9976], ["Sr", "2i", 0.4127, 0.7704, 0.349], ["Si", "2i", 0.0445, 0.0179, 0.7044], ["Si", "2i", 0.2691, 0.7698, 0.9786], ["Si", "2i", 0.3849, 0.6636, 0.7071], ["O", "2i", 0.0318, 0.7413, 0.3943], ["O", "2i", 0.1335, 0.6034, 0.0554], ["O", "2i", 0.1363, 0.1009, 0.2611], ["O", "2i", 0.1373, 0.9937, 0.862], ["O", "2i", 0.2342, 0.8939, 0.622], ["O", "2i", 0.2731, 0.4756, 0.7377], ["O", "2i", 0.3822, 0.8371, 0.0824], ["O", "2i", 0.4254, 0.3718, 0.4004], ["O", "2i", 0.4403, 0.6866, 0.8612]], "relaxed_in": "r²SCAN", "starting_structure": "a calculated one from the Materials Project"}, "ground_state": {"method": "r²SCAN", "program": "our DFT code", "energy_above_hull_meV_per_atom": 16, "magnetic_order": "none"}, "notes_on_the_results": {"notes": ["Charges from +1 to −1 were calculated, in a supercell of 90 atoms whose images lie 11.0 Å apart. There, at one mean-value k-point, away from Γ, VASP relaxed ten defect structures with PBEsol, and then, with r²SCAN, the best at each charge that the defect held. A relaxation stops, often at its first step in the second functional, once it is predicted to gain under 4 meV more in the first or 8 meV in the second, and that gain is counted. One that runs out of steps may have up to 50 meV left. The size correction (after Kumagai and Oba) uses a static permittivity of 7.7 to 8.3 by axis. Of three sites it is on the one that is lowest at a charge of −1, by 0.40 and 0.41 eV in PBEsol. Its other charges were started only there, and on another site its levels may differ.", "VASP then ran DD-RSH-CAM on three of the defect's structures and on the perfect cell, with the atoms held. Those are the states that were stable in r²SCAN or might become so, and the hybrid hasn't tested any other charge. The valence-band top is the perfect cell's highest level, moved by r²SCAN's step from its k-point to the true top, and the gap of 8.6 eV is DD-RSH-CAM's by our DFT code. DD-RSH-CAM's share of exact exchange falls from 100% at short range to 37% at long range, which is the inverse of the crystal's electronic permittivity, and is half way between at 0.3 Å.", "As the Fermi level rises through the gap, the defect's charge goes from 0 to −1. (0/−1) lies 2.41 eV above the valence-band top and 6.15 eV below the conduction-band bottom. No positive state was found to be stable in the gap (but no starting structure put a second hole into the first one's distortion).", "Counting from the valence-band top, the study from r²SCAN's energies, in HSE06's gap of 6.2 eV, has (0/−1) at 1.61 eV. That puts (0/−1) 4.58 eV below HSE06's conduction-band bottom. That study's energy at a charge of 0 isn't plain r²SCAN's, whose self-interaction tends to spread a carrier. The trapped hole's energy is taken from its orbital, as calculated in the same structure without that carrier.", "At a charge of −1, it has 4 O at 1.97 to 2.63 Å, where Sr had 6 O at 2.49 to 2.68 Å (of which 2 O are now 2.92 to 3.32 Å away), and lies 0.9 Å off the site. At a charge of 0, with one unpaired electron and 75% of the atoms' spin on one O, it has 4 O at 1.95 to 2.42 Å, where Sr had 6 O at 2.49 to 2.68 Å (of which 2 O are now 3.06 to 3.44 Å away), and lies 0.9 Å off the site.", "At a charge of 0, DD-RSH-CAM leaves a force of 2.2 eV/Å, net of any in the perfect cell, on an atom, so that state might gain up to some tenths of an eV by relaxing. With self-interaction taken out, the study in r²SCAN traps a hole 1.61 eV from the valence-band top, at a charge of 0. Methods can differ by half an eV or more on such a carrier, even on one structure.", "The remaining notes are on the crystal's structure and ground state.", "The crystal lies 16 meV per atom above another structure of this formula, a measured one (COD 2006166) in space group C2/c."]}, "run_times": {"this_property": ["Our DFT code, r²SCAN DFPT permittivity and Born charges with their ground state (30 atoms, 24 k-points, further k-points of its own for the field's response): 28 s on 16 vCPUs (AMD EPYC).", "Our DFT code, RPA@r²SCAN dielectric matrix at one q-point with its ground state (30 atoms, 2 k-points, 1,773 empty bands, 150 eV screening cutoff): 1.7 min on 16 vCPUs (AMD EPYC).", "Our DFT code, DD-RSH-CAM single point (30 atoms, 18 k-points): 2.1 min on 16 vCPUs (AMD EPYC).", "Our DFT code, DD-RSH-CAM's screened stand-in single point with band energies (30 atoms, 18 k-points, bands at 3 k-points): 4.1 min on 16 vCPUs (AMD EPYC).", "Our DFT code, r²SCAN single point (30 atoms, 24 k-points): 8 s on 16 vCPUs (AMD EPYC).", "Our DFT code, HSE06 single point with band energies (30 atoms, 18 k-points, bands at 3 k-points): 2.3 min on 16 vCPUs (AMD EPYC).", "Our DFT code, r²SCAN single point with band energies (30 atoms, 60 k-points, bands at 4 k-points): 12 s on 16 vCPUs (AMD EPYC).", "Our DFT code, r²SCAN DFPT Γ-point phonons, permittivity and Born charges with their ground state (30 atoms, 24 k-points, further k-points of its own for the field's response): 94 s on 16 vCPUs (AMD EPYC).", "pydefect, finite-size charge corrections, 21 runs: 2 to 3 s each on 4 vCPUs (AMD EPYC), summing to 48 s.", "Its runs, timed or not, include those on the perfect crystal, and the semilocal search for the defect's structures."]}}